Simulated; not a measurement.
{"formula": "P4N4F8", "space_group": "P2_1/c", "property": "effective masses", "method": {"name": "r²SCAN+rVV10 without spin–orbit coupling or phonons, as the bare bands' conductivity masses, averaged over each edge's carriers at 300 K", "program": "The DFT code and BoltzTraP2 26.3.1"}, "notes": ["A carrier's mass is the harmonic mean over directions.", "The distance to the next band is the least at one k-point, among the states within 0.1 eV of the edge.", "Values are capped at 50 mₑ. A heavier mass is only rough, and the interpolation's noise can make it far too light.", "Coordinates of k are in the reciprocal axes of the conventional cell.", "The remaining notes are on the crystal's structure and ground state.", "In a crystal of molecules, the gap in r²SCAN+rVV10 was typically 35 to 45% narrower than by G₀W₀ in our tests."], "caution": "Some of these results are doubtful; see the notes after them.", "structure": {"cell": {"a": 4.677, "b": 13.396, "c": 7.214, "beta": 108.86}, "sites": [["P", "4e", 0.0609, 0.1206, 0.189], ["P", "4e", 0.3528, 0.5713, 0.7109], ["N", "4e", 0.2155, 0.6101, 0.4987], ["N", "4e", 0.2816, 0.0333, 0.277], ["F", "4e", 0.0588, 0.6585, 0.1493], ["F", "4e", 0.2507, 0.2118, 0.1706], ["F", "4e", 0.3094, 0.6498, 0.855], ["F", "4e", 0.3009, 0.0781, 0.7392]], "relaxed_in": "r²SCAN+rVV10", "starting_structure": "a measured one from the Crystallography Open Database"}, "values": {"electron_mass_mₑ": 0.6, "electron_masses_by_direction_mₑ": {"at 5° from a": 0.55, "along b": 0.61, "at 5° from the normal to the ab plane": 0.63}, "electron_density_of_states_mass_mₑ": 0.59, "effective_density_of_conduction_states_at_300_K_per_cm3": 1.2e+19, "conduction_bottom_at": "Γ", "distance_to_the_next_conduction_band_eV": 0.59, "hole_mass_mₑ": 5.4, "hole_masses_by_direction_mₑ": {"at 19° from the normal to the ab plane": 1.8, "along b": "over 50", "at 19° from a": "over 50"}, "hole_density_of_states_mass_mₑ": 11, "effective_density_of_valence_states_at_300_K_per_cm3": 8.9e+20, "valence_top_at": "zone-boundary point k = (0.5, 0, 0)", "distance_to_the_next_valence_band_eV": 0.0}, "ground_state": {"method": "r²SCAN+rVV10", "program": "dft", "energy_above_hull_meV_per_atom": 0, "magnetic_order": "none"}, "notes_on_the_results": {"notes": ["Holes, whose edge lies at the zone-boundary point k = (0.5, 0, 0): 1.84 mₑ at 19° from the normal to the ab plane, 86 along b and 150 at 19° from a, with a harmonic mean of 5.35. Their density-of-states mass, with all bands and valleys, is 10.8 mₑ. At the edge's own wavevector, the next band lies 0.03 eV lower. Among the states within 0.1 eV of the edge, that vertical distance falls to zero.", "The remaining notes are on the crystal's structure and ground state.", "Its volume ends 14% smaller and its cell's a ends 9% shorter than in the measured structure from which it began. The calculation leaves out thermal and zero-point expansion."], "on_the_method": {"known_error": "We have no test on crystals of molecules or on bands as narrow as its holes', whose masses depend strongly on the functional, and whose real carriers often hop as small polarons."}}, "run_times": {"this_property": ["r²SCAN+rVV10 single point with band energies, 6 runs (32 atoms, 24 k-points): from 5 s (bands at 29 k-points) to 59 s (bands at 320 k-points) on 16 vCPUs, summing to 2.2 min.", "BoltzTraP2, band interpolation and Boltzmann transport (32 atoms, 4 bands, 509 irreducible k-points): 15 s on 4 vCPUs (AMD EPYC).", "Together these used 36 vCPU-minutes."]}}